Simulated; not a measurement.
{"formula": "SbAs2P", "space_group": "R3m", "property": "Bader charges", "method": {"name": "r²SCAN+rVV10, with Bader's analysis of the density", "program": "our DFT code", "known_error": "In our tests on over 100 crystals, our DFT code's and VASP's mean charges of an element differed by 0.01 e in the median, and by about 0.3 e at most, in perchlorates, where our DFT code's match a calculation with all the electrons."}, "notes": ["Sites are numbered by element in the order of the structure's list, and are given only where an element's atoms differ by 0.05 e or more.", "A Bader charge is not an oxidation state: in a salt it's usually smaller, and in an alloy it also counts how the atoms share the space.", "Our own script averages the atoms' charges, and gives any maximum of the density on a bond between two like atoms of a non-metal or metalloid to those atoms.", "Electrons between the atoms, as in an electride, count as an atom's unless the density has a maximum there.", "The values leave out spin–orbit coupling."], "values": {"mean_charges_e": {"Sb": 0.59, "As": -0.02, "P": -0.55}, "charges_of_unlike_sites_e": {"As1": -0.12, "As2": 0.08}, "mean_basin_volumes_Å3": {"Sb": 24.4, "As": 21.9, "P": 21.9}}, "structure": {"cell": {"a": 3.848, "c": 21.116}, "sites": [["Sb", "3a", 0, 0, 0], ["As", "3a", 0, 0, 0.2198], ["As", "3a", 0, 0, 0.4941], ["P", "3a", 0, 0, 0.7306]], "relaxed_in": "r²SCAN+rVV10", "starting_structure": "a calculated one from the Alexandria database"}, "ground_state": {"method": "r²SCAN+rVV10", "program": "our DFT code", "energy_above_hull_meV_per_atom": 63, "magnetic_order": "none"}, "run_times": {"this_property": ["Our DFT code, r²SCAN+rVV10 single point with Bader charges (4 atoms, 2,916 k-points): 31 s on 4 vCPUs (AMD EPYC)."]}}